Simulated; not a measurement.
{"formula": "Mg3Au5", "space_group": "Cmmm", "property": "Bader charges", "method": {"name": "r²SCAN, with Bader's analysis of the density", "program": "our DFT code", "known_error": "In our tests on over 100 crystals, our DFT code's and VASP's mean charges of an element differed by 0.01 e in the median, and by about 0.3 e at most, in perchlorates, where our DFT code's match a calculation with all the electrons."}, "notes": ["Sites are numbered by element in the order of the structure's list, and are given only where an element's atoms differ by 0.05 e or more.", "A Bader charge is not an oxidation state: in a salt it's usually smaller, and in an alloy it also counts how the atoms share the space.", "Our own script averages the atoms' charges, and gives any maximum of the density on a bond between two like atoms of a non-metal or metalloid to those atoms.", "Electrons between the atoms, as in an electride, count as an atom's unless the density has a maximum there.", "The values leave out spin–orbit coupling."], "values": {"mean_charges_e": {"Mg": 1.63, "Au": -0.98}, "charges_of_unlike_sites_e": {"Au1": -0.64, "Au2": -0.99, "Au3": -1.14}, "mean_basin_volumes_Å3": {"Mg": 5.6, "Au": 24.5}}, "structure": {"cell": {"a": 7.491, "b": 8.447, "c": 4.401}, "sites": [["Mg", "2a", 0, 0, 0], ["Mg", "4j", 0, 0.283, 0.5], ["Au", "2b", 0.5, 0, 0], ["Au", "4e", 0.25, 0.25, 0], ["Au", "4h", 0.2092, 0, 0.5]], "relaxed_in": "r²SCAN", "starting_structure": "a calculated one, made by putting other elements into a structure from the Materials Project or the Crystallography Open Database and relaxing it with the learned potential PET-OMat"}, "ground_state": {"method": "r²SCAN", "program": "our DFT code", "energy_above_hull_meV_per_atom": 13, "magnetic_order": "none"}, "notes_on_the_results": {"notes": ["The remaining notes are on the crystal's structure and ground state.", "Another structure of this formula, one built by analogy with a form of Mg₃Ag₅, in space group P4/mmm, lies 11 meV per atom below the crystal."]}, "run_times": {"this_property": ["Our DFT code, r²SCAN single point with Bader charges (8 atoms, 686 k-points): 27 s on 4 vCPUs (AMD EPYC)."]}}